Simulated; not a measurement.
{"formula": "Ca4RuAg", "space_group": "C2/c", "property": "optical response and colour of a metal", "method": {"name": "r²SCAN", "program": "dft", "known_error": "In our tests on 21 metals, its reflectance near 633 nm missed the measured one by 4 percentage points in the median, but by 19 to 28 in copper, TiN and AuAl₂, and in an earlier test by 38 in VN."}, "notes": ["The spectrum is that of independent particles, without local fields or spin–orbit coupling. The free electrons' damping isn't calculated, but taken as 0.1 eV. The transitions between bands are smeared by 0.1 eV, and their lifetimes, which would smooth peaks and dips, are left out.", "A reflectance is a flat surface's at normal incidence, and the colour is that of its mirror reflection in daylight. They and ε are means over polarisations. The film is free-standing and has that mean ε, and the sunlight is AM1.5G. The sphere is far smaller than the wavelength, and a value for a range is a mean over photon energy.", "The lowest plasmon is taken as the first energy at which ε₁ rises through zero with an ε₂ under 2, or under 5 if that zero is sharp. The strongest peak of energy loss can lie far higher. Over 8 eV ε₁ often grazes zero, so the plasmon can be many eV wide, and another zero could have counted. Its energy hasn't been tested against measurement."], "structure": {"cell": {"a": 9.338, "b": 13.636, "c": 6.527, "beta": 122.45}, "sites": [["Ca", "8f", 0.1155, 0.1682, 0.0874], ["Ca", "8f", 0.2146, 0.4393, 0.2874], ["Ru", "4e", 0, 0.0017, 0.25], ["Ag", "4e", 0, 0.6373, 0.25]], "relaxed_in": "r²SCAN", "starting_structure": "a calculated one from the Alexandria database"}, "values": {"unscreened_plasma_energy_of_free_electrons_eV": 2.59, "least_unscreened_plasma_energy_over_polarisations_eV": 2.15, "polarisation_of_plasmon_and_onset": "in the direction in which the crystal conducts best", "lowest_plasmon_eV": 9.53, "interband_onset_eV": null, "reflectance_percent": {"450 nm": 52, "550 nm": 58, "633 nm": 63, "650 nm": 63}, "permittivity_at_633_nm": {"ε1": -8.0, "ε2": 11}, "interband_ε2": {"0.5 eV": 58, "0.75 eV": 38, "1 eV": 31, "1.25 eV": 26, "1.5 eV": 22, "2 eV": 11, "3 eV": 5.4, "5 eV": 2.6}, "plasmonic_quality_−ε1/ε2_at_633_nm": 0.7, "colour_CIELAB": {"L*": 81, "a*": 1, "b*": 6, "C*": 6}, "sunlight_absorbed_by_an_opaque_piece_percent": 39, "daylight_through_a_10_nm_film_percent": 40, "width_of_hyperbolic_range_eV": 0.0, "absorption_of_a_small_sphere_in_water_um2_per_um3": {"400 to 700 nm": 34, "700 to 1350 nm": 6.0}, "mean_interband_ε2_from_800_to_2500_nm": 33}, "ground_state": {"method": "r²SCAN", "program": "dft", "energy_above_hull_meV_per_atom": 73, "magnetic_order": "none"}, "notes_on_the_results": {"notes": ["The free electrons' plasma energy is 2.59 eV (3.1 along c, 2.4 along b and 2.1 perpendicular to the bc plane). The plasmon is given for light polarised in the direction in which the crystal conducts best. That polarisation's ε₁ first rises through zero at 5.62 eV, but with an ε₂ of 2.4 that is too damped to count as a plasmon. With such a loss a zero counts only if its width is under a fifth of its energy, and this one's width is more than that energy. The lowest zero that is sharp, or has little loss, is the plasmon at 9.53 eV.", "For light polarised in the direction in which the crystal conducts best, the ε₂ of the transitions between bands is already over 1 at 0.3 eV, the lowest energy that is looked at, so no onset is given. A clear window, in which it stays under 1 just above the plasmon, is looked for only where the plasmon lies under 5 eV.", "Between 0.5 and 5 eV, a small sphere of it in water absorbs with its most prominent peak at 4.76 eV, where its cross-section for each volume is 114 μm² per μm³ and ε is −1.6 + 2.8i for the polarisation that absorbs most. The sphere's plasmon needs ε₁ near −3.5 and a small ε₂.", "From 5.60 eV to 6.04 eV, ε₁ is negative for one polarisation and positive for another, and that is the widest of several such stretches. But to count as hyperbolic it has to be larger in size than ε₂ in both, and no such range is 0.05 eV wide. Within that stretch it comes nearest at 5.84 eV, where ε is −0.63 + 3.0i at 46° from a and 0.20 + 2.5i at 14° from c."]}, "run_times": {"this_property": ["r²SCAN single point with independent-particle optics (12 atoms, 160 k-points, 222 bands, k·p interpolation between the k-points): 55 s on 16 vCPUs (AMD EPYC)."]}}